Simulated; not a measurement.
{"formula": "Cs2LiAmI6", "space_group": "Fm-3m", "property": "refractive index and optical absorption", "method": {"name": "r²SCAN+rVV10 by independent particles, moved to HSE06's gap, without excitons, local fields, phonons or spin–orbit coupling", "program": "dft", "known_error": "We have no test on magnets, and in our tests on 54 other crystals with direct gaps over 1.2 eV, it missed the refractive index measured below the gap by 3% on average."}, "notes": ["Spin–orbit coupling, which is left out, splits a partly filled f shell, and may change the gap and this spectrum markedly.", "The onsets share the error of HSE06's gap. We have no test on such magnets, and in our tests on four magnetic dioxides of actinides HSE06 missed the measured gap by 0.3 eV on average.", "The remaining notes are on the crystal's structure and ground state.", "Nearly all the compounds of Am from which the hull is built are copies of like elements' compounds, so a missing competing phase is likelier than usual.", "A partly filled 5f shell has several states in r²SCAN, and a calculation can end in one that is up to 0.1 eV per atom above the lowest, with another gap and another ranking of the magnetic orders. In our tests against measurement, r²SCAN bound trivalent americium too weakly, by about 0.8 eV for each Am atom, and tetravalent by 0.4. So it can make americium divalent where it really isn't.", "The ground state's moments on americium are the spins alone, without the orbital moments that spin–orbit coupling brings. In trivalent americium, the usual kind, the orbital moment cancels the spin, so americium may really have no moment.", "r²SCAN puts the filled 5f levels of americium too high and the empty ones too low, so the real gap may be much wider than r²SCAN's, as it was by 1.5 to 2 eV in our tests of three dioxides.", "The ground state's two gaps alone don't show whether spin–orbit coupling has inverted the bands.", "r²SCAN+rVV10 can choose the wrong magnetic order, or give one to a crystal that really has none."], "caution": "Some of these results are doubtful; see the notes after them.", "values": {"refractive_index_at_long_wavelengths": 1.99, "electronic_permittivity": 3.94, "refractive_index_at_589_nm": 1.88, "abbe_number": null, "onset_of_direct_absorption_at_1_per_μm_eV": 1.68, "onset_above_band_gap_eV": 0.1, "onset_of_direct_absorption_at_10_per_μm_eV": 1.94, "direct_absorption_at_589_nm_per_μm": 9.7, "efficiency_of_an_ideal_solar_cell_0.5_μm_thick_by_direct_absorption_percent": 26.2}, "structure": {"cell": {"a": 11.96}, "sites": [["Cs", "8c", 0.25, 0.25, 0.25], ["Li", "4a", 0, 0, 0], ["Am", "4b", 0.5, 0.5, 0.5], ["I", "24e", 0.2444, 0, 0]], "relaxed_in": "r²SCAN+rVV10", "starting_structure": "a guess, made by putting other elements into another crystal's structure, with its cell estimated from like compounds, by learned potentials and a fit to DFT's volumes"}, "ground_state": {"method": "r²SCAN+rVV10", "program": "dft", "energy_above_hull_meV_per_atom": 9, "magnetic_order": "ferromagnetic", "kind_of_order_is_decided_in_this_method": false}, "notes_on_the_results": {"notes": ["Every transition is moved up by 1.44 eV, which makes the least direct gap 1.64 eV, as in HSE06. The band gap in HSE06 is 1.58 eV, and without phonons nothing is absorbed between the two.", "The transition across r²SCAN+rVV10's least direct gap, at L, is forbidden or nearly so: its Kane energy 2|p|²/m is under 0.01 eV. No transition at that point up to 3.0 eV higher has a mean Kane energy of 1 eV.", "Some polarisation reaches 1 per μm at 1.67 eV, and at 1.79 eV all of them do, a spread of 0.12 eV.", "Up to 9 eV, the mean ε₂, smoothed by 0.1 eV, has peaks of 2.1 at 2.0 eV, 0.84 at 3.0 eV, 0.61 at 3.6 eV and 3.8 at 6.7 eV.", "Light of 589 nm lies above the direct gap, so the index there is the real part of a complex one, which we haven't tested and which can change fast with the wavelength. The mean index doesn't rise from 656 nm to 486, where it is 2.36 and 1.94, so it has no Abbe number.", "Sunlight (AM1.5G) offers 26.2 mA/cm² above the band gap of 1.58 eV, of which a film 500 nm thick on a mirror, with no reflection at its front, absorbs 22.2 by direct transitions. With only the radiative loss of a perfect absorber with that gap, a film's efficiency would be 26.2%. That is as uncertain as the absorption near the edge.", "The shift exceeds the gap that it corrects, so the strength of the absorption near the edge is uncertain. Where that absorption is strong, the index is uncertain too, even at long wavelengths. In a magnet one shift for all transitions is crude, and those within an ion's own shell, which colour many such crystals, are missing. Its magnetic order, with its orbitals, has less symmetry than the given structure, and so adds to any difference between polarisations. Domains, or warmth, would average that part out. With Am, spin–orbit coupling could lower the edge by anything from almost nothing to about 1.2 eV, and no value from this spectrum is corrected for that. If p, d or f levels of Am and I form a band edge, spin–orbit coupling mixes them, which can brighten a weak or forbidden transition, though not one that parity forbids, and can shrink the spread between polarisations. r²SCAN+rVV10 misplaces the f levels of Am, so the transitions from or to them are unreliable.", "The order of its spins splits polarisations that the given structure makes alike, so the spread of the onsets is unsure, and the birefringence may owe something to that order.", "The remaining notes are on the crystal's structure and ground state.", "The magnetic order is undecided, since the lowest states are too close to rank with confidence.", "A distortion to a lower symmetry strains the crystal by up to 1.4% and shifts atoms by up to 0.01 Å, which is averaged out in the structure that is given."]}, "run_times": {"this_property": ["HSE06 single point with band energies, 2 runs (10 atoms, 16 k-points, bands at 2 k-points, spin-polarised): 79 s to 2.4 min each on 16 vCPUs (Intel Xeon).", "PBEsol+U single point, 2 runs (10 atoms, 9 k-points, spin-polarised): 13 to 23 s each on 4 vCPUs (Intel Xeon).", "PBEsol+U search for the lowest filling of the orbitals (10 atoms, 9 k-points, spin-polarised, light settings): 4.8 min on 4 vCPUs (Intel Xeon).", "r²SCAN+rVV10 single point with independent-particle optics, 2 runs (10 atoms, 98 k-points, spin-polarised): 45 s (1 k-point for the optics, 27 empty bands) and 4.1 min (83 empty bands, k·p interpolation between the k-points) on 16 vCPUs (Intel Xeon).", "Together these used 2.6 vCPU-hours."]}}